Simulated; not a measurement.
{"formula": "MgRuSi", "space_group": "I4mm", "property": "band gap", "method": {"name": "HSE06, without phonons or spin–orbit coupling", "program": "dft", "known_error": "In our tests HSE06 closed several narrow gaps, of up to 0.3 eV, and an optical one of 0.75 eV. A zero can also be false where the real crystal has a lower symmetry."}, "caution": "The crystal's structure or ground state is in some doubt; see the notes after the results.", "values": {"band_gap_eV": 0.0}, "structure": {"cell": {"a": 3.081, "c": 9.199}, "sites": [["Mg", "2a", 0, 0, 0], ["Ru", "2a", 0, 0, 0.3091], ["Si", "2a", 0, 0, 0.6937]], "relaxed_in": "r²SCAN", "starting_structure": "a calculated one from the Open Quantum Materials Database"}, "ground_state": {"method": "r²SCAN", "program": "dft", "energy_above_hull_meV_per_atom": 43, "band_gap_eV": 0.0, "magnetic_order": "none"}, "notes_on_the_results": {"notes": ["The bands touch, cross or nearly do, so any gap is under 0.05 eV.", "The band edges aren't followed once the gap has closed, so how far the bands overlap or have crossed is unknown.", "The remaining notes are on the crystal's structure and ground state.", "The crystal lies 43 meV per atom above another structure of this formula, one from OQMD in space group Pnma."]}, "run_times": {"this_property": ["HSE06 single point with band energies (3 atoms, 432 k-points, bands at 6 k-points): 46 s on 16 vCPUs (Intel Xeon)."]}}